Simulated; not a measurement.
{"film": "amorphous In–Ga oxide (In:Ga = 1:5)", "defect": "one H in an oxygen vacancy", "method": "Plane-wave PAW DFT in VASP 6.6.1, with the potentials In_d, Ga_d_GW, Zn, O and H, at 450 eV, in a periodic amorphous cell of about 72 metal atoms, made self-consistent at the one k-point (¼, ¼, ¼). Each run begins with a rough one in PBEsol, which in a charged cell gives a BRMIX warning, as it starts from neutral atoms. Every run is a single point at a structure that r²SCAN relaxed in our DFT code, in a cell that a learned potential had quenched. A defect's structure is a minimum from a search about one site. It needn't be the lowest there, nor its charge the stable one. The cell has one defect for about 100 O, and a uniform background cancels any charge. Its O are matched to the perfect film's by the least movement, which also names any vacant site, and a distance from the defect is from the nearest of that site and its H. r²SCAN and LAK are meta-GGAs, and HSE06 is a screened hybrid. A shift is a core electron's binding energy, as XPS sees it, less its element's mean in the perfect cell. An initial-state shift has no hole, and is that of the depth of r²SCAN's 1s level, for the metals too. A shift with the hole comes from the cost in total energy of taking an electron from one atom's O 1s, In 3d, Ga 2p or Zn 2p shell and out of the cell, while the valence electrons relax, without spin, and the atoms and the other core electrons are held. That cost less the 1s level's depth is set against its mean over eight O, or two atoms of that metal, drawn at random from the perfect cell, and the difference is added to the initial-state shift. A defect's cell is aligned with the perfect one on the levels of the half of the atoms that lie furthest from the defect. The atoms described are any hydroxyl's O, the nearest metal to any H on metal and, where electrons are trapped, the nearby metal or pair of metals whose spheres gain most s electrons in r²SCAN. Beside an H, those must also match the metals that hold the electrons in our DFT code. If that leaves no O or no metal, the most changed one is added, which is that within 4 Å whose 1s level the defect moves most, up or down. In, Ga and Zn count as bonded to O within 2.65, 2.35 and 2.5 Å, and to H within 2.45, 2.2 and 2.25, and H to O within 1.3.", "film's_making": "The film is modelled by 8 cubic, periodic and stoichiometric cells of 180 atoms, with no surface and no hydrogen of their own. A learned potential cooled each from a melt, at 10 K/ps from 1,900 to 700 K, at no pressure. r²SCAN relaxed the cells to zero pressure, though a cube keeps a shear stress of about 1 GPa, and aged them: it put a vacancy (neutral, and +2) or a proton at each O, or a hydride beside each metal atom, relaxed, undid that and relaxed again, and kept any form that was over 0.04 eV lower with no O–O or metal–metal bond. A wider search can still find lower ones. A sputtered or ALD film isn't made so, and its structure may differ.", "known_errors": "An initial-state shift can have the wrong sign beside a defect: in our first 450 or so defects, r²SCAN's hole added 0.4 to 1.0 eV at a hydroxyl, and took 0.3 to 1.0 eV from a metal with trapped electrons, 0.2 ± 0.1 from a hydride's metal and 0.1 ± 0.2 from an O beside a vacancy. Beside a charged defect that was alone, with no free carriers, the shifts would be roughly 0.2 eV higher for each positive charge and lower for each negative one, which can be 100% of them, and that isn't added. The few drawn atoms leave the zero of the shifts with a hole unsure by about 0.04 eV, or 8% of a shift of 0.5 eV. In five defects' cells, a cutoff of 600 eV or four k-points moved r²SCAN's shifts by at most 0.01 eV, or 2% of their mean size. Between gases, such shifts were within about 5% of those of PySCF with all electrons, though each metal had only two or three gases. No larger cell was tried, and no second code has repeated a film.", "lab_check": "Against hydroxyls' measured O 1s shifts in eight crystalline hydroxides and oxyhydroxides, r²SCAN's were 14% (0.16 eV) off on average, mostly too small, which passes our bar of 25%. LAK's and HSE06's were 12% off. In amorphous InGaZnO₄, ZnGa₂O₄ and ZnAl₂O₄, seven separations of O 1s from a metal's line, less the same in that metal's own oxide, were 92% (0.23 eV) off in r²SCAN, which misses that bar, though the sources themselves scatter by 0.1 to 0.3 eV. The shifts of metal–metal bonds in GaSe and InSe had the right sign and were 33% too small, but are too few for a test. No shift at a vacancy or a hydride was checked.", "series": "XPS shifts: single H atoms in oxygen vacancies in amorphous In–Ga oxide (In:Ga = 1:5)", "cell": {"name": "cell 7, site 94", "atoms_with_no_defect": "In12 Ga60 O108", "side_Å": 12.94, "film's_density_g/cm³": 5.5}, "charge": "−1", "hydrogen_is": "H on metal", "metals_about_the_vacant_site_in_the_perfect_film": "Ga3", "atoms_within_4_Å_of_the_defect_or_described_below,_by_their_numbers_in_this_cell,_xyz_in_Å": "the vacant site: 0.52 0.07 0.18; H 179: 0.00 0.00 0.00; Ga 37: -0.54 -1.20 -0.88; Ga 70: -0.31 1.94 0.97; Ga 16: 2.51 0.55 0.99; O 158: 2.59 0.56 -0.82; O 156: 1.46 1.77 1.86; O 94: -1.91 1.79 -0.18; O 73: -1.07 0.78 2.30; O 133: 0.56 -2.65 -0.54; O 163: 0.58 2.82 -0.43; O 177: 0.33 -0.98 -2.68; O 84: -1.57 -2.21 1.02; O 89: -2.44 -1.12 -1.18; O 129: 2.81 -0.88 2.15; Ga 40: -0.02 0.94 -3.11; In 11: 2.63 -0.82 -2.50; In 9: 2.10 2.53 -1.80; In 10: -2.35 -1.00 2.54; O 87: 3.24 -2.10 -0.93; Ga 12: 2.22 -3.23 0.17; Ga 47: -0.42 -3.12 2.20; Ga 43: -3.41 1.58 0.83; O 97: 1.39 -3.25 1.96; Ga 29: -2.07 2.98 -1.61; O 164: -0.67 -1.80 3.47", "about_this_form": ["A wider search in r²SCAN has since found a lower form at this site and charge.", "In r²SCAN this form's highest filled level lies over the conduction edge or within 0.3 eV of it, so in a larger cell the band may take its electrons.", "Its H is bonded as at charge +1, and metals nearby trap the two further electrons. Except in Ga-rich films with no In, such forms nearly always lie over their site's form at +1 in HSE06, even with the Fermi level at the conduction edge."], "atoms": [{"line": "O 1s of atom 177", "is": "the most changed O within 4 Å", "neighbours_(and_how_many_O_each_metal_has)": "Ga at 1.90 Å (4 O), Ga at 2.00 Å (3 O), Ga at 2.02 Å (3 O), In at 2.31 Å (6 O)", "from_the_defect_Å": 2.87, "in_the_perfect_film": "Ga at 1.86 Å (4 O), Ga at 1.97 Å (4 O), Ga at 2.15 Å (5 O), In at 2.40 Å (6 O)", "moved_from_there_Å": 0.15, "initial-state_shift_in_r²SCAN_eV": 0.52, "of_which_the_change_from_the_perfect_film_eV": -0.58, "shift_with_the_hole_eV": {"r²SCAN": 0.17, "LAK": 0.15, "HSE06": 0.13}}, {"line": "Ga 2p of atom 37", "is": "the nearest metal to an H on metal", "neighbours": "O at 1.84, 1.92 and 2.02 Å; H at 1.58 Å; nearest metal Ga at 2.89 Å", "from_the_defect_Å": 1.58, "in_the_perfect_film": "O at 1.82, 1.83, 1.90, 2.15 and 2.26 Å; nearest metal Ga at 2.90 Å", "moved_from_there_Å": 0.17, "initial-state_shift_in_r²SCAN_eV": 0.21, "of_which_the_change_from_the_perfect_film_eV": -0.1, "shift_with_the_hole_eV": {"r²SCAN": -0.02, "LAK": 0.0, "HSE06": -0.06}}, {"line": "Ga 2p of atom 40", "is": "a metal with a share of the trapped electrons", "neighbours": "O at 1.96, 2.00 and 2.15 Å; nearest metal In at 2.96 Å", "from_the_defect_Å": 3.25, "in_the_perfect_film": "O at 1.85, 1.85, 1.86 and 1.89 Å; nearest metal Ga at 2.99 Å", "moved_from_there_Å": 0.37, "s_electrons_gained_in_r²SCAN": 0.28, "initial-state_shift_in_r²SCAN_eV": -0.16, "of_which_the_change_from_the_perfect_film_eV": -1.01, "shift_with_the_hole_eV": {"r²SCAN": -0.85, "LAK": -0.86, "HSE06": -0.96}}], "other_atoms_within_4_Å": {"columns": "the atom (and its neighbours), its distance from the defect in Å, its initial-state shift in r²SCAN, and the change in that from the perfect film, in eV", "rows": ["Ga 70 (5 O and 1 H, was 6 O) 2.19 -0.28 0.39", "Ga 16 (4 O, was 5 O) 2.20 0.23 0.18", "O 158 (In2Ga, was In2Ga2) 2.35 -0.37 -0.28", "O 156 (Ga3) 2.57 0.31 0.43", "O 94 (Ga3) 2.62 0.30 0.22", "O 73 (InGa2, was InGa3) 2.66 -0.04 -0.32", "O 133 (Ga3) 2.76 -0.72 -0.17", "O 163 (In2Ga) 2.81 -0.92 -0.01", "O 84 (InGa2, was InGa3) 2.90 0.27 -0.26", "O 89 (Ga3) 2.93 0.02 -0.13", "O 129 (Ga3) 3.17 0.24 0.19", "In 11 (6 O) 3.52 -0.17 -0.42", "In 9 (5 O, was 6 O) 3.52 -0.07 -0.13", "In 10 (5 O) 3.61 0.09 -0.08", "O 87 (InGa2) 3.65 -0.15 -0.10", "Ga 12 (5 O) 3.71 -0.43 -0.11", "Ga 47 (4 O) 3.84 0.27 -0.01", "Ga 43 (4 O, was 5 O) 3.85 0.34 0.17", "O 97 (Ga3) 3.87 0.44 -0.01", "Ga 29 (4 O) 3.97 -0.25 -0.17", "O 164 (InGa2) 3.97 -0.28 -0.07"]}, "initial-state_shifts_in_r²SCAN_of_the_cell's_107_O": {"mean_change_from_the_perfect_film_of_the_13_within_4_Å_eV": -0.08, "greatest_eV": {"here": 0.6, "at_the_same_sites_in_the_perfect_film": 1.1}, "number_over_+0.8_eV": {"here": 0, "at_the_same_sites_in_the_perfect_film": 4}}, "rough_addition_to_the_shifts_beside_the_defect_if_it_were_alone,_with_no_background_or_free_carriers,_as_a_point_charge_in_the_film's_calculated_static_permittivity_eV": -0.22, "mean_seconds_for_one_hole_on_16_vCPUs,_with_the_last_two_starting_from_r²SCAN's_orbitals": {"the start in PBEsol": 323, "r²SCAN": 500, "LAK": 586, "HSE06": 3182}, "run_times": ["r²SCAN ground state, with core levels and field gradients, in VASP, 2 runs (180 atoms): 568 to 840 s each on 16 vCPUs (AMD EPYC, Intel Xeon).", "single points with a core hole in r²SCAN, then LAK, then HSE06, in VASP, 3 runs (180 atoms): 3,926 to 5,246 s each on 16 vCPUs (AMD EPYC).", "LAK ground state, with core levels and field gradients, in VASP (180 atoms): 1,237 s on 16 vCPUs (AMD EPYC).", "HSE06 ground state, with core levels and field gradients, in VASP (180 atoms): 5,075 s on 16 vCPUs (AMD EPYC)."]}